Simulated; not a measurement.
{"formula": "ZrFeNi", "space_group": "Imma", "property": "Bader charges", "method": {"name": "r²SCAN, with Bader's analysis of the density", "program": "our DFT code", "known_error": "In our tests on over 100 crystals, our DFT code's and VASP's mean charges of an element differed by 0.01 e in the median, and by about 0.3 e at most, in perchlorates, where our DFT code's match a calculation with all the electrons."}, "notes": ["A Bader charge is not an oxidation state: in a salt it's usually smaller, and in an alloy it also counts how the atoms share the space.", "Our own script averages the atoms' charges, and gives any maximum of the density on a bond between two like atoms of a non-metal or metalloid to those atoms.", "Electrons between the atoms, as in an electride, count as an atom's unless the density has a maximum there.", "The remaining notes are on the crystal's structure and ground state.", "r²SCAN puts the magnetic metals Cr, Fe and Co too low in energy beside many of their compounds, so one that has been made can seem unstable, most of all where that element is among its competing phases.", "r²SCAN can give a metal moments that are too large, or that the real one lacks, and can choose the wrong order."], "caution": "The crystal's structure or ground state is in some doubt; see the notes after the results.", "structure": {"cell": {"a": 4.886, "b": 5.003, "c": 7.05}, "sites": [["Zr", "4e", 0, 0.25, 0.622], ["Fe", "4c", 0.25, 0.25, 0.25], ["Ni", "4a", 0, 0, 0]], "relaxed_in": "r²SCAN", "starting_structure": "a calculated one from the Alexandria database"}, "values": {"mean_charges_e": {"Zr": 1.34, "Fe": -0.43, "Ni": -0.9}, "mean_basin_volumes_Å3": {"Zr": 14.3, "Fe": 14.0, "Ni": 14.8}}, "ground_state": {"method": "r²SCAN", "program": "our DFT code", "energy_above_hull_meV_per_atom": 79, "magnetic_order": "antiferromagnetic"}, "notes_on_the_results": {"notes": ["The remaining notes are on the crystal's structure and ground state.", "In its magnetic order, a distortion strains the crystal by up to 0.3%, which is averaged out in the structure that is given."]}, "run_times": {"this_property": ["Our DFT code, r²SCAN single point with Bader charges (12 atoms, 500 k-points, spin-polarised): 46 s on 16 vCPUs (AMD EPYC)."]}}